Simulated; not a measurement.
{"formula": "Hf3N4", "space_group": "Fd-3m", "property": "infrared spectrum", "method": {"name": "r²SCAN, from the harmonic vibrations at Γ and the Born charges", "program": "dft", "known_error": "In our tests of r²SCAN on 200 measured infrared and Raman lines of 41 crystals, half of the frequencies were within 1.6% and nine in ten within 7%, soft ones worst, but no intensity was compared with a measurement."}, "notes": ["By symmetry, the optical modes are A1g + Eg + 3T2g, seen in Raman spectra alone; 4T1u, seen in infrared spectra alone; and 2A2u + 2Eu + T1g + 2T2u, seen in neither.", "Only a few kinds of bond are examined in naming a mode's motion, so it may also stretch others.", "The lines are at their harmonic, transverse frequencies. Stability away from Γ wasn't calculated. Intensities are areas, averaged over directions and for a mole of the formula as it's written. A relative one has the largest as 100, and is null where symmetry forbids the line. Only the main shares of the kinetic energy are given.", "The values leave out spin–orbit coupling.", "The remaining notes are on the crystal's structure and ground state.", "The gap in r²SCAN is typically 20 to 30% too narrow, by our tests."], "caution": "Some of these results are doubtful; see the notes after them.", "structure": {"origin_choice": 2, "cell": {"a": 9.042}, "sites": [["Hf", "8a", 0.125, 0.125, 0.125], ["Hf", "16d", 0.5, 0.5, 0.5], ["N", "32e", 0.2577, 0.2577, 0.2577]], "relaxed_in": "r²SCAN", "starting_structure": "a calculated one from the Alexandria database"}, "values": {"infrared_active_lines": 4, "strongest_line_cm-1": 261, "its_intensity_km_per_mol": 5819, "total_intensity_km_per_mol": 15351, "highest_polar_longitudinal_frequency_cm-1": 720, "lines": [{"frequency_cm-1": 64, "symmetry": "T2u", "relative_intensity": null, "raman_active": false, "kinetic_energy": "Hf 100%"}, {"frequency_cm-1": 124, "symmetry": "T1u", "relative_intensity": 20, "raman_active": false, "kinetic_energy": "Hf 95%"}, {"frequency_cm-1": 136, "symmetry": "Eu", "relative_intensity": null, "raman_active": false, "kinetic_energy": "Hf 100%"}, {"frequency_cm-1": 151, "symmetry": "T2g", "relative_intensity": null, "raman_active": true, "kinetic_energy": "Hf 96%"}, {"frequency_cm-1": 222, "symmetry": "T1u", "relative_intensity": 48, "raman_active": false, "kinetic_energy": "Hf 69%, N 31%"}, {"frequency_cm-1": 261, "symmetry": "T1u", "relative_intensity": 100, "raman_active": false, "kinetic_energy": "N 59%, Hf 41%"}, {"frequency_cm-1": 288, "symmetry": "A2u", "relative_intensity": null, "raman_active": false, "kinetic_energy": "Hf 100%"}, {"frequency_cm-1": 371, "symmetry": "T2u", "relative_intensity": null, "raman_active": false, "kinetic_energy": "N 100%", "motion": "stretches Hf–N"}, {"frequency_cm-1": 434, "symmetry": "T1g", "relative_intensity": null, "raman_active": false, "kinetic_energy": "N 100%", "motion": "stretches Hf–N"}, {"frequency_cm-1": 456, "symmetry": "Eg", "relative_intensity": null, "raman_active": true, "kinetic_energy": "N 100%", "motion": "stretches Hf–N"}, {"frequency_cm-1": 522, "symmetry": "T1u", "relative_intensity": 96, "raman_active": false, "kinetic_energy": "N 96%", "motion": "stretches Hf–N"}, {"frequency_cm-1": 534, "symmetry": "Eu", "relative_intensity": null, "raman_active": false, "kinetic_energy": "N 100%"}, {"frequency_cm-1": 560, "symmetry": "T2g", "relative_intensity": null, "raman_active": true, "kinetic_energy": "N 96%", "motion": "stretches Hf–N"}, {"frequency_cm-1": 657, "symmetry": "T2g", "relative_intensity": null, "raman_active": true, "kinetic_energy": "N 99%", "motion": "stretches Hf–N"}, {"frequency_cm-1": 744, "symmetry": "A2u", "relative_intensity": null, "raman_active": false, "kinetic_energy": "N 100%", "motion": "stretches Hf–N"}, {"frequency_cm-1": 818, "symmetry": "A1g", "relative_intensity": null, "raman_active": true, "kinetic_energy": "N 100%", "motion": "stretches Hf–N"}]}, "ground_state": {"method": "r²SCAN", "program": "dft", "energy_above_hull_meV_per_atom": 17, "magnetic_order": "none"}, "notes_on_the_results": {"notes": ["The second strongest line, at 522 cm⁻¹, is 96% as strong as the strongest, so a small error could make them change places.", "The Born charges, as means over directions and each element's atoms, are 5.40 for Hf and −4.05 for N. A line's dipole needn't follow from the mean Born charges, since their principal values run from 4.76 to 7.06 for Hf. A flat surface's strongest phonon polariton, at which the permittivity is −1, lies at 695 cm⁻¹, and most of its motion is that of lines of higher frequency than the one at 261 cm⁻¹.", "The remaining notes are on the crystal's structure and ground state.", "The crystal lies 17 meV per atom above another structure of this formula, one from OQMD in space group C2/m."]}, "run_times": {"this_property": ["r²SCAN DFPT Γ-point phonons, permittivity and Born charges with their ground state (14 atoms, 5×5×5 k-mesh, further k-points of its own for the field's response): 44 s on 16 vCPUs (AMD EPYC)."]}}